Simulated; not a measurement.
{"formula": "Ta4Ge2C", "space_group": "Pbam", "property": "electric field gradients and quadrupole couplings", "method": {"name": "r²SCAN", "program": "dft", "known_error": "In our tests on 74 crystals, 83 quadrupole couplings of various elements lay typically 10% from the measured ones, and within 25% four times in five, though small ones can be far off."}, "notes": ["The gradients are for atoms at rest. Vzz is the tensor's principal value of largest size. A coupling is the size of eQVzz/h, for the isotope's tabulated quadrupole moment Q (Stone, IAEA, INDC(NDS)-0833, 2021). A site's number counts its element's sites in the structure's order.", "Spin–orbit coupling is left out, which can move the gradients at and beside Ta. In our tests it moved some heavy elements' by next to nothing, and Bi's in Bi₂Se₃ by over half."], "caution": "Some of these results are doubtful; see the notes after them.", "values": {"sites": {"Ta1": {"Vzz_1e21_V_per_m2": 23.5, "asymmetry": 0.32, "isotope": "181Ta", "quadrupole_coupling_size_MHz": 1800, "highest_NQR_line_MHz": 382}, "Ta2": {"Vzz_1e21_V_per_m2": -27.3, "asymmetry": 0.3, "isotope": "181Ta", "quadrupole_coupling_size_MHz": 2089, "highest_NQR_line_MHz": 443}, "Ge": {"Vzz_1e21_V_per_m2": -9.05, "asymmetry": 0.34, "Vzz_axis": "at 46° to its shortest bond (to Ta)", "isotope": "73Ge", "quadrupole_coupling_size_MHz": 42.9, "highest_NQR_line_MHz": 7.09}, "C": {"Vzz_1e21_V_per_m2": -0.32, "asymmetry": 0.31}}}, "structure": {"cell": {"a": 6.895, "b": 9.8, "c": 3.241}, "sites": [["Ta", "4g", 0.1866, 0.0755, 0], ["Ta", "4h", 0.1339, 0.7994, 0.5], ["Ge", "4g", 0.0717, 0.3588, 0], ["C", "2b", 0, 0, 0.5]], "relaxed_in": "r²SCAN", "starting_structure": "a calculated one from the Alexandria database"}, "ground_state": {"method": "r²SCAN", "program": "dft", "energy_above_hull_meV_per_atom": 55, "magnetic_order": "none"}, "notes_on_the_results": {"notes": ["By Löwdin's projections, Ge's p orbital along the axis of Vzz holds 1.10 electrons, and the two across it 0.95 each on average. These counts move charge from anions to cations, so they compare only between sites with like neighbours, and to about 0.03 electron. In our tests an imbalance of under 0.2 electron followed the gradient poorly.", "At Ta1, Ta2 and C, a coarser mesh of k-points may change the gradient by up to a quarter, or by 0.04 × 10²¹ V/m² where it is small."]}, "run_times": {"this_property": ["r²SCAN single point with electric field gradients, 2 runs (14 atoms): 9 s (432 k-points) and 16 s (840 k-points) on 16 vCPUs (AMD EPYC).", "r²SCAN single point (14 atoms, 432 k-points): 16 s on 16 vCPUs (AMD EPYC).", "Together these used 11 vCPU-minutes."]}}